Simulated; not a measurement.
{"formula": "YAgMgF6", "space_group": "P4_2nm", "property": "point defect", "of": {"defect": "O on F's site", "site": ["F", "4c", 0.1736, 0.1736, 0.5092]}, "method": {"name": "r²SCAN supercell at one k-point, searched from several starting structures in PBEsol, corrected for its size, and set against HSE06's band edges", "program": "VASP 6.6.1, with our DFT code for the band edges and the permittivity, and pydefect 0.10.1 for the correction", "known_error": "Twenty-four acceptors' levels were 0.26 eV from measured ones on average, and mostly too deep; formation energies were 0.5 eV off for Schottky and Frenkel pairs, nearly all in halides, and a like calculation of neutral oxygen vacancies was 0.8 eV off."}, "notes": ["Charges from +1 to −1 were calculated, in a supercell of 72 atoms whose images lie 10.2 Å apart. There, at one mean-value k-point, away from Γ, VASP relaxed twelve defect structures with PBEsol, and then, with r²SCAN, the best at each charge that the defect held. A relaxation stops, often at its first step in the second functional, once it is predicted to gain under 4 meV more in the first or 8 meV in the second, and that gain is counted. One that runs out of steps may have up to 50 meV left. The size correction (after Kumagai and Oba) uses a static permittivity of 6.0 to 7.1 by axis. Of three sites it is on the one that is lowest at a charge of −1, by 0.09 and 0.10 eV in PBEsol. Its other charges were started only there, and on another site its levels may differ.", "Only the nearest neighbours are listed, so longer bonds may be left out.", "The remaining notes are on the crystal's structure and ground state.", "r²SCAN puts Cu's and Ag's filled d levels too high, so such a compound's gap is typically 1 to 2 eV too narrow, and can close."], "caution": "Some of these results are doubtful; see the notes after them.", "values": {"stable_charges": null, "transition_levels": null, "formation_energy_with_fermi_level_at_valence_band_top_eV": null, "formation_energy_with_fermi_level_in_mid_gap_eV": null}, "structure": {"cell": {"a": 5.111, "c": 10.054}, "sites": [["Ag", "2a", 0, 0, 0], ["Y", "2a", 0, 0, 0.3283], ["Mg", "2a", 0, 0, 0.6669], ["F", "4c", 0.1736, 0.1736, 0.5092], ["F", "4c", 0.2011, 0.2011, 0.8031], ["F", "4c", 0.2267, 0.2267, 0.1856]], "relaxed_in": "r²SCAN", "starting_structure": "a calculated one from the Alexandria database"}, "ground_state": {"method": "r²SCAN", "program": "our DFT code", "energy_above_hull_meV_per_atom": 92, "magnetic_order": "none"}, "notes_on_the_results": {"notes": ["The band edges are HSE06's, by our DFT code, 4.9 eV apart. Aligned by the mean electrostatic potential, HSE06's valence-band top lies 1.09 eV below r²SCAN's, and its conduction-band bottom 0.52 eV above r²SCAN's, whose gap is 3.31 eV with the supercell's settings. Unless it is said below, a deep level stays put while those edges move, so its depth changes by that edge's shift.", "The defect's levels aren't settled, since at a charge of +1 a run didn't finish or didn't settle.", "The study goes on without counting those runs of the defect, so none of the numbers below is settled. As the Fermi level rises through the gap, the defect's charge goes from +1 to 0, then −1. (+1/0) lies 0.48 eV above the valence-band top and 4.45 eV below the conduction-band bottom. (0/−1) lies 2.01 eV above the valence-band top and 2.92 eV below the conduction-band bottom. A missing state could only deepen the acceptor level.", "At a charge of −1, it has 1 Mg at 1.96 Å, 1 Y at 2.06 Å and 1 Ag at 2.13 Å, where F had 1 Mg at 2.02 Å, 1 Y at 2.21 Å and 1 Ag at 2.36 Å. At a charge of 0, with one unpaired electron and 83% of the atoms' spin on one Ag and one O, it has 1 Ag at 2.05 Å, 1 Mg at 2.06 Å and 1 Y at 2.20 Å, where F had 1 Mg at 2.02 Å, 1 Y at 2.21 Å and 1 Ag at 2.36 Å. At a charge of +1, it has 1 Ag at 2.00 Å, 1 Mg at 2.12 Å and 1 Y at 2.22 Å, where F had 1 Mg at 2.02 Å, 1 Y at 2.21 Å and 1 Ag at 2.36 Å.", "Formation energy, not settled: 1.70 eV with the Fermi level in mid-gap (1.67 eV at the valence-band top and −0.77 eV at the conduction-band bottom), under the conditions of growth that favour the defect most, with chemical potentials, counted from the elements at 0 K, of −1.10 eV for O and −2.20 eV for F, in equilibrium with O₂ gas at 1000 K and 1 bar, solid YAgF₄ (structure by analogy), solid Ag₂F from the Materials Project and solid YF₃ from the Materials Project. Where the energy is below zero, the defect would form until it had moved the Fermi level. These energies put the crystal 92 meV per atom above its competing phases of other formulas, so it is taken as level with them, which narrows the chemical potentials' range or fixes them.", "At a charge of 0 the defect can capture an electron from the conduction-band bottom, which frees 2.92 eV. Its luminescence isn't settled, since its levels aren't, so these numbers are only for information. The atoms then move, by 3.1 amu^½ Å in mass-weighted distance, and give 1.46 eV to phonons, so the emission peaks at 1.45 eV. Of that relaxation, 0.57 eV is the correction for the cell's size, mostly for the ions' polarisation beyond it. The motion and its forces are only those within the cell. By the forces that set off that motion, the phonons' mean energy is 53 meV, and so the Huang–Rhys factor is 28. That makes the band 0.65 eV wide at half its height in the cold, and 0.75 eV at 300 K. The two states' parabolas cross 0.36 eV up, which is the classical barrier to capture without light. Any error in HSE06's gap passes into these energies.", "At a charge of +1 at least one starting structure didn't settle, or rearranged the whole cell, and is left out. (+1/0) lies inside r²SCAN's own valence band, and is in the gap only if it really stays put while that edge moves to HSE06's."]}, "run_times": {"this_property": ["Our DFT code, r²SCAN single point (18 atoms, 75 k-points): 9 s on 4 vCPUs (Intel Xeon).", "Our DFT code, HSE06 single point with band energies (18 atoms, 18 k-points, bands at 1 k-point): 32 s on 16 vCPUs (AMD EPYC).", "Our DFT code, r²SCAN single point with band energies (18 atoms, 64 k-points, bands at 4 k-points): 12 s on 4 vCPUs (Intel Xeon).", "Our DFT code, r²SCAN DFPT Γ-point phonons, permittivity and Born charges with their ground state (18 atoms, 75 k-points, further k-points of its own for the field's response): 54 s on 16 vCPUs (AMD EPYC).", "pydefect, finite-size charge corrections, 11 runs: 2 to 4 s each on 4 vCPUs, summing to 35 s.", "Its runs, timed or not, include those on the perfect crystal, and any on an element, but not those behind its hull of competing phases."]}}